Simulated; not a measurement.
{"formula": "YMgRh", "space_group": "P-62m", "property": "electric field gradients and quadrupole couplings", "method": {"name": "r²SCAN", "program": "dft", "known_error": "In our tests on 74 crystals, 83 quadrupole couplings of various elements lay typically 10% from the measured ones, and within 25% four times in five, though small ones can be far off."}, "notes": ["The gradients are for atoms at rest. Vzz is the tensor's principal value of largest size. A coupling is the size of eQVzz/h, for the isotope's tabulated quadrupole moment Q (Stone, IAEA, INDC(NDS)-0833, 2021). A site's number counts its element's sites in the structure's order."], "caution": "Some of these results are doubtful; see the notes after them.", "structure": {"cell": {"a": 7.279, "c": 4.035}, "sites": [["Y", "3f", 0.4124, 0, 0], ["Mg", "3g", 0.7575, 0, 0.5], ["Rh", "1a", 0, 0, 0], ["Rh", "2d", "1/3", "2/3", 0.5]], "relaxed_in": "r²SCAN", "starting_structure": "a calculated one from the Open Quantum Materials Database"}, "values": {"sites": {"Y": {"Vzz_1e21_V_per_m2": 1.88, "asymmetry": 0.81}, "Mg": {"Vzz_1e21_V_per_m2": -0.68, "asymmetry": 0.78, "Vzz_axis": "at right angles to c", "isotope": "25Mg", "quadrupole_coupling_size_MHz": 3.28, "highest_NQR_line_MHz": 0.901}, "Rh1": {"Vzz_1e21_V_per_m2": 0.77, "asymmetry": 0.0}, "Rh2": {"Vzz_1e21_V_per_m2": 5.9, "asymmetry": 0.0}}}, "ground_state": {"method": "r²SCAN", "program": "dft", "energy_above_hull_meV_per_atom": 8, "magnetic_order": "none"}, "notes_on_the_results": {"notes": ["At Y, Rh1 and Rh2, a coarser mesh of k-points may change the gradient by up to a quarter, or by 0.04 × 10²¹ V/m² where it is small.", "Where the asymmetry is near 1, Vzz's sign and axis say little.", "The remaining notes are on the crystal's structure and ground state.", "The crystal lies 8 meV per atom above another structure of this formula, one built by analogy with a form of NdMgRh, in space group Pnma."]}, "run_times": {"this_property": ["r²SCAN single point with electric field gradients (9 atoms, 2,420 k-points): 16 s on 16 vCPUs (AMD EPYC).", "r²SCAN single point with electric field gradients (9 atoms, 1,296 k-points): 31 s on 4 vCPUs (AMD EPYC).", "Together these used 6.3 vCPU-minutes."]}}